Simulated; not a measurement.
{"formula": "NiPd2", "space_group": "Pnma", "property": "Bader charges", "method": {"name": "r²SCAN, with Bader's analysis of the density", "program": "our DFT code", "known_error": "In our tests on over 100 crystals, our DFT code's and VASP's mean charges of an element differed by 0.01 e in the median, and by about 0.3 e at most, in perchlorates, where our DFT code's match a calculation with all the electrons."}, "notes": ["A Bader charge is not an oxidation state: in a salt it's usually smaller, and in an alloy it also counts how the atoms share the space.", "Our own script averages the atoms' charges, and gives any maximum of the density on a bond between two like atoms of a non-metal or metalloid to those atoms.", "Electrons between the atoms, as in an electride, count as an atom's unless the density has a maximum there.", "The remaining notes are on the crystal's structure and ground state.", "r²SCAN can give a metal moments that are too large, or that the real one lacks, and can choose the wrong order."], "caution": "The crystal's structure or ground state is in some doubt; see the notes after the results.", "values": {"mean_charges_e": {"Ni": 0.38, "Pd": -0.19}, "mean_basin_volumes_Å3": {"Ni": 10.9, "Pd": 15.2}}, "structure": {"cell": {"a": 5.379, "b": 3.871, "c": 7.941}, "sites": [["Ni", "4c", 0.1391, 0.25, 0.0892], ["Pd", "4c", 0.0953, 0.25, 0.7647], ["Pd", "4c", 0.1422, 0.25, 0.4217]], "relaxed_in": "r²SCAN", "starting_structure": "a calculated one from the Alexandria database"}, "ground_state": {"method": "r²SCAN", "program": "our DFT code", "energy_above_hull_meV_per_atom": 27, "magnetic_order": "ferromagnetic"}, "notes_on_the_results": {"notes": ["The remaining notes are on the crystal's structure and ground state.", "Another structure of this formula, one from Alexandria in space group I4/mmm, lies 23 meV per atom below the crystal."]}, "run_times": {"this_property": ["Our DFT code, r²SCAN single point with Bader charges (12 atoms, 560 k-points, spin-polarised): 34 s on 16 vCPUs (Intel Xeon)."]}}